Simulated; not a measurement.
{"formula": "Y3Ni2Ag", "space_group": "P4/mmm", "property": "relaxed structure and formation energy", "method": {"name": "r²SCAN", "program": "dft", "known_error": "On alloys and other crystals with few anions or none in our tests, it missed measured formation enthalpies by 0.05 eV per atom and volumes by 1.5% on average. Its competing phases and elements may have used any of our builds. Put on one zero, their energies agreed within 0.13 meV per atom in nine of ten, but about one magnetic run in fifty ended in another state."}, "notes": ["A learned potential took the relaxation's first steps, and DFT finished it. No distortion of lower symmetry was looked for, except any that an order of spins or orbitals brings, so the crystal may be unstable against one.", "The hull is built from a list of measured and predicted phases of these elements, in the same method. Most of those were relaxed by a learned potential and then loosely by DFT, which in a few left the potential's cell as it was.", "In our tests the cohesive energies of 22 transition metals missed by 0.4 eV per atom on average, and a compound carries its elements' errors in proportion.", "The states at the Fermi level are averaged over about 0.1 eV.", "A label such as Y1 counts that element's sites, in the structure's order.", "The formation energy is relative to hcp Y (ferromagnetic in r²SCAN, unlike the real metal; the moments lower that metal by about 40 meV per Y atom), ferromagnetic fcc Ni and fcc Ag.", "Our list of phases has no other structure of this formula, so none was compared."], "values": {"formation_energy_eV_per_atom": -0.314, "energy_above_hull_meV_per_atom": 43, "cohesive_energy_eV_per_atom": 4.4, "band_gap_eV": 0.0, "states_at_fermi_level_per_eV_per_atom": 0.69, "unenhanced_sommerfeld_coefficient_mJ_per_K2_per_mol_of_atoms": 1.62, "density_g_per_cm3": 6.59, "volume_Å3_per_atom": 20.65, "magnetic_order": "none", "dimensions_of_bonding": 3, "is_polar": false, "nearest_neighbours_Å": {"Y–Ni": 2.91, "Y–Ag": 3.13}, "neighbours": {"Y1": "8 Ni at 2.95 Å and 6 Y (2 at 3.30 and 4 at 3.42 Å)", "Y2": "4 Ni at 2.91 Å, 4 Ag at 3.13 Å and 5 Y (1 at 3.30 and 4 at 3.42 Å)", "Ni": "8 Y (4 at 2.91 and 4 at 2.95 Å) and 5 Ni (1 at 3.37 and 4 at 3.42 Å)", "Ag": "8 Y at 3.13 Å and 4 Ag at 3.42 Å"}, "shortest_distances_of_other_pairs_Å": {"Ni–Ag": 3.6}, "lowest_mixture_of_other_formulas": [{"formula": "YNi", "space_group": "Pnma", "share_of_atoms": 0.667, "formation_energy_eV_per_atom": -0.374, "structure_is_from": "the Materials Project"}, {"formula": "YAg", "space_group": "Pm-3m", "share_of_atoms": 0.333, "formation_energy_eV_per_atom": -0.323, "structure_is_from": "the Materials Project"}], "energy_above_that_mixture_meV_per_atom": 43}, "structure": {"cell": {"a": 3.422, "c": 10.579}, "sites": [["Y", "1a", 0, 0, 0], ["Y", "2g", 0, 0, 0.3124], ["Ni", "2h", 0.5, 0.5, 0.1593], ["Ag", "1d", 0.5, 0.5, 0.5]], "relaxed_in": "r²SCAN", "before_relaxation": {"source": "a calculated one from the Alexandria database", "space_group": "P4/mmm", "cell": {"a": 3.466, "c": 10.537}, "sites": [["Y", "1a", 0, 0, 0], ["Y", "2g", 0, 0, 0.3131], ["Ni", "2h", 0.5, 0.5, 0.1598], ["Ag", "1d", 0.5, 0.5, 0.5]]}}, "notes_on_the_results": {"notes": ["No lower state came from starting with parallel or opposed spins."]}, "run_times": {"relaxation_and_ground_state": ["The learned potential PET-OMat, first guess at the structure, which DFT may not use (6 atoms): 7 s on 4 vCPUs (Intel Xeon).", "r²SCAN single point, 11 runs: from 8 s (6 atoms, 256 k-points, light settings) to 25 s (12 atoms, 128 k-points, spin-polarised, light settings) on 4 vCPUs (AMD EPYC), summing to 2.9 min.", "r²SCAN relaxation (6 atoms, 324 k-points, 5 steps): 16 s on 4 vCPUs (AMD EPYC).", "r²SCAN relaxation (6 atoms, 726 k-points, 4 steps): 13 s on 16 vCPUs (AMD EPYC).", "r²SCAN single point with band energies (6 atoms, 384 k-points, bands at 168 k-points): 13 s on 4 vCPUs (AMD EPYC).", "Together these used 17 vCPU-minutes."]}}